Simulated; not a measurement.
{"formula": "La2MgPdO6", "space_group": "P2_1/c", "property": "infrared spectrum", "method": {"name": "r²SCAN, from the harmonic vibrations at Γ and the Born charges", "program": "dft", "known_error": "In our tests of r²SCAN on 200 measured infrared and Raman lines of 41 crystals, half of the frequencies were within 1.6% and nine in ten within 7%, soft ones worst, but no intensity was compared with a measurement."}, "notes": ["By symmetry, the optical modes are 12Ag + 12Bg, seen in Raman spectra alone; and 17Au + 16Bu, seen in infrared spectra alone.", "The lines are at their harmonic, transverse frequencies. Stability away from Γ wasn't calculated. Only some are described one by one, mostly the strongest. Intensities are areas, averaged over directions and for a mole of the formula as it's written. A relative one has the largest as 100, and is null where symmetry forbids the line. Brackets give the direction of the field that is absorbed. Only the main shares of the kinetic energy are given. A line with no motion named may still stretch bonds.", "The remaining notes are on the crystal's structure and ground state.", "In our tests on compounds of Rh, Ir, Pd, Pt or Au with oxygen or a halogen, the gap in r²SCAN was typically 30 to 50% narrower than HSE06's, which may itself be too wide."], "caution": "Some of these results are doubtful; see the notes after them.", "structure": {"cell": {"a": 5.579, "b": 5.611, "c": 9.656, "beta": 125.22}, "sites": [["La", "4e", 0.2581, 0.0384, 0.7499], ["Mg", "2a", 0, 0, 0], ["Pd", "2d", 0.5, 0, 0.5], ["O", "4e", 0.1731, 0.017, 0.253], ["O", "4e", 0.2587, 0.71, 0.0429], ["O", "4e", 0.3346, 0.2155, 0.0433]], "relaxed_in": "r²SCAN", "starting_structure": "a calculated one from the Alexandria database"}, "values": {"infrared_active_lines": 33, "strongest_line_cm-1": 577, "its_intensity_km_per_mol": 902, "total_intensity_km_per_mol": 7814, "highest_polar_longitudinal_frequency_cm-1": 671, "lines": [{"frequency_cm-1": 84, "symmetry": "Au (∥ b)", "relative_intensity": 0, "raman_active": false, "kinetic_energy": "La 91%"}, {"frequency_cm-1": 152, "symmetry": "Bu (⊥ b)", "relative_intensity": 53, "raman_active": false, "kinetic_energy": "La 37%, Pd 31%, O 30%"}, {"frequency_cm-1": 160, "symmetry": "Bu (⊥ b)", "relative_intensity": 57, "raman_active": false, "kinetic_energy": "La 41%, Pd 34%, O 23%"}, {"frequency_cm-1": 355, "symmetry": "Au (∥ b)", "relative_intensity": 70, "raman_active": false, "kinetic_energy": "Mg 69%, O 29%"}, {"frequency_cm-1": 401, "symmetry": "Bu (⊥ b)", "relative_intensity": 63, "raman_active": false, "kinetic_energy": "O 73%, Pd 16%"}, {"frequency_cm-1": 410, "symmetry": "Bu (⊥ b)", "relative_intensity": 95, "raman_active": false, "kinetic_energy": "O 77%, Pd 15%"}, {"frequency_cm-1": 577, "symmetry": "Au (∥ b)", "relative_intensity": 100, "raman_active": false, "kinetic_energy": "O 85%", "motion": "stretches Pd–O"}, {"frequency_cm-1": 585, "symmetry": "Bu (⊥ b)", "relative_intensity": 96, "raman_active": false, "kinetic_energy": "O 85%", "motion": "stretches Pd–O"}, {"frequency_cm-1": 591, "symmetry": "Bu (⊥ b)", "relative_intensity": 83, "raman_active": false, "kinetic_energy": "O 87%", "motion": "stretches Pd–O"}, {"frequency_cm-1": 654, "symmetry": "Ag", "relative_intensity": null, "raman_active": true, "kinetic_energy": "O 100%", "motion": "stretches Pd–O and Mg–O"}], "all_absorbing_lines_cm-1": [84, 127, 130, 152, 159, 160, 165, 166, 212, 278, 284, 289, 302, 306, 327, 332, 342, 348, 353, 355, 382, 384, 401, 408, 410, 427, 461, 575, 577, 585, 591, 591, 605], "their_relative_intensities": [0, 12, 4, 53, 44, 57, 14, 8, 0, 0, 0, 3, 13, 14, 27, 0, 27, 33, 25, 70, 0, 2, 63, 0, 95, 9, 6, 2, 100, 96, 83, 1, 3]}, "ground_state": {"method": "r²SCAN", "program": "dft", "energy_above_hull_meV_per_atom": 0, "magnetic_order": "none"}, "notes_on_the_results": {"notes": ["The second strongest line, at 585 cm⁻¹, is 96% as strong as the strongest, so a small error could make them change places.", "The Born charges, as means over directions and each element's atoms, are 4.29 for La, 2.69 for Mg, 2.45 for Pd and −2.29 for O."]}, "run_times": {"this_property": ["r²SCAN DFPT Γ-point phonons, permittivity and Born charges with their ground state (20 atoms, 75 k-points, 144-point k-mesh for the field's response in a reduced basis): 23 min on 16 vCPUs (Intel Xeon)."]}}